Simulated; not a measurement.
{"property": "hyperfine couplings of a paramagnetic defect, as ESR and ENDOR would see them", "host": "α-Al₂O₃", "formula": "Al2O3", "defect": "Rh on a site of Al", "symbol": "Rh_Al", "charge": 1, "spin_S": "1/2", "method": "Every coupling is calculated by DFT, and not measured, in the plane-wave PAW program VASP 6.6.1 (a patched build), with the tensors as in Szász, Hornos, Marsman and Gali (Phys. Rev. B 88, 075202). Each is under its method's name: the screened hybrid HSE06; DD-PBE0, an unscreened hybrid with a share of 1/ε∞ = 0.322 of exact exchange (with ε∞ from r²SCAN in our DFT code); the meta-GGA r²SCAN; or the GGA PBEsol. With less exact exchange a trapped carrier tends to spread further. The cell has 190 sites, on r²SCAN's lattice from our DFT code, with the Γ point alone, a cutoff of 400 eV and the PAW files Al_GW, O and Rh_sv_GW. The starting structure and the spin came from an earlier search over sites, shapes and spins, in r²SCAN and HSE06 in our DFT code. HSE06 relaxed it at that spin, aiming at forces under 0.05 eV/Å. Each method was then made self-consistent at that one structure and spin, from HSE06's orbitals. The contact term includes VASP's perturbative term for the core's polarisation at O and Rh, which VASP finds with a GGA's potential in every method. It leaves out the frozen core's polarisation at Al. The calculation is scalar-relativistic, with no spin–orbit coupling, and so has no g shift and no orbital term. It has no vibrations either. Nuclear spins, moments and abundances are from EasySpin's table, after Stone (IAEA INDC(NDS)-0658 and 0650).", "lab_check": "For transition-metal guests' own nuclei, the method missed its check against 28 measured couplings: HSE06's median error in a coupling's size was 39%, with 8 within 30%. DD-PBE0's was 39%, r²SCAN's 51% and PBEsol's 48%. Even the 16 d³ and d⁵ ions of V to Fe, which have little orbital moment, were all too small in size in HSE06, by 30 to 57%. The 5 d⁷ and d⁸ ions of Co, Ni and Cu, whose orbital term is left out, were all too large, by 15 to 216%. For nuclei other than transition-metal guests' own, the method passed its check against 73 measured couplings of 45 centres: HSE06's median error in a coupling's size was 7%, with 65 within 30%. DD-PBE0's was 7%, r²SCAN's 10% and PBEsol's 19%. HSE06's median error in 16 measured quadrupole couplings' sizes was 8%, and 58 of 71 centres had the point group of their source's model. Signs weren't checked, and many of the measured values were read from abstracts or from others' tables. Another 8 measured centres have no finished calculation.", "known_error": "In tests in HSE06 on a few centres, the largest coupling of the atom with the most spin changed by up to 7% in a cell twice as large (5 centres, in SiC, AlN, Si₃N₄ and HfO₂), by up to 3% with a higher cutoff and finer grids (9 centres), and by under 1% when relaxed further (10). In the first two of those tests, weaker couplings changed by up to 11% and 6%. All of those were at the Γ point. For five more centres in smaller cells of InGaZnO₄, In₂O₃ and ZnO, three of them at a mean-value point, the higher cutoff and finer grids changed none by over 4%. In narrower gaps the spin reaches further, and the errors are larger: for Se⁺ in Si, in PBEsol, 512 sites on a mesh changed the nearest Si's coupling by about 20%, and a weaker one by over a factor of two. Each PAW file was tested on a few small radicals or free ions, against all-electron X2C in PySCF in the same functional, with the coupling's operator by our own code. Each isotope below has VASP's error in a for the worst test with s-like spin, and for the worst with pure p or d spin, whose a comes from polarisation alone, where there was such a test. Those errors are percentages of the all-electron HSE06 value, and a positive one lies on the side away from zero. With p or d spin, much of r²SCAN's and PBEsol's difference from HSE06 in a is this error in the core's treatment, so b and the atoms' spins compare the functionals more fairly. The field gradients weren't tested in that way. Quadrupole couplings of B, Zn, Ga, Ge and In may be somewhat off. Searching 47 defects again, with three times the random moves, found a state that was over 0.1 eV lower at 5 of their 154 stable charges (3%), all in oxides.", "definitions": "Couplings are for H = S·A·I, with the state's whole spin S, and include the sign of the isotope's magnetic moment. The isotropic part a is the contact term. The axial part b is half of the dipolar principal value of largest size, so an axial tensor has a + 2b along its axis and a − b across it. At g = 2, 28.0 MHz splits a line by 1 mT. Vzz is the electric field gradient's principal value of largest size, and η is |Vxx − Vyy|/|Vzz|. In the methods other than HSE06, b and Vzz are from the principal values whose axes lie nearest to HSE06's. An atom's spin is the net spin, in electrons, of all the space that is nearer to it than to any other atom, so a vacancy's is shared among its neighbours. The parts by angular momentum are those within its PAW sphere, which misses much of a diffuse orbital and can take in some of a neighbour's. Places are in Å from the defect's middle. They and the axes are in the Cartesian frame of the primitive cell below. A small v is a vacancy.", "notes": ["Spin lies in the d shell of Rh. Except in high-spin d⁵ and octahedral d³, the missing orbital term can change its couplings by up to a factor of three, or even their sign.", "The quadrupole coupling of Al may be somewhat too small, through its PAW file."], "structure_in_HSE06": {"in_words": "One Rh lies on a 6-fold site of Al, with 6 O at 1.94 to 1.98 Å.", "atoms_as_element_x_y_z_spin": ["Rh 0.00 0.00 0.00 0.73", "O 0.77 1.52 0.93 0.06", "O 0.93 -1.43 0.93 0.05", "O -1.72 -0.10 0.93 0.04", "O -0.77 -1.28 -1.29 0.03", "O 1.49 -0.03 -1.30 0.02", "O -0.73 1.31 -1.30 0.02"]}, "spin_on_all_atoms_by_element": {"HSE06": {"Al": 0.01, "O": 0.26, "Rh": 0.73}, "DD-PBE0": {"Al": 0.01, "O": 0.23, "Rh": 0.76}, "r²SCAN": {"Al": 0.01, "O": 0.33, "Rh": 0.66}, "PBEsol": {"Al": 0.02, "O": 0.39, "Rh": 0.6}}, "isotopes": {"¹⁰³Rh": {"I": "1/2", "γ/2π_MHz/T": -1.348, "natural_abundance_percent": 100.0, "tests_on_radicals": {"with pure d spin": {"all_electron_a_in_HSE06_MHz": 95.3, "VASP's_error_percent": {"HSE06": 2, "r²SCAN": 7, "PBEsol": 1}}}}, "¹⁷O": {"I": "5/2", "γ/2π_MHz/T": -5.774, "Q_barn": -0.0256, "natural_abundance_percent": 0.038, "tests_on_radicals": {"with s-like spin": {"all_electron_a_in_HSE06_MHz": -275, "VASP's_error_percent": {"HSE06": 3, "r²SCAN": 15, "PBEsol": 6}}, "with pure p spin": {"all_electron_a_in_HSE06_MHz": -58.8, "VASP's_error_percent": {"HSE06": 5, "r²SCAN": 69, "PBEsol": 19}}, "VASP's_error_in_b_in_HSE06_percent": 2}}, "²⁷Al": {"I": "5/2", "γ/2π_MHz/T": 11.103, "Q_barn": 0.1466, "natural_abundance_percent": 100.0, "tests_on_radicals": {"with s-like spin": {"all_electron_a_in_HSE06_MHz": 640, "VASP's_error_percent": {"HSE06": -1, "r²SCAN": -5, "PBEsol": 0}}, "with pure p spin": {"all_electron_a_in_HSE06_MHz": -118, "VASP's_error_percent": {"HSE06": 4, "r²SCAN": 11, "PBEsol": -4}}, "VASP's_error_in_b_in_HSE06_percent": 0}}}, "about_the_shells": "No symmetry was imposed on the runs. The approximate point group has those of the crystal's operations that keep the nearby atoms within 0.07 Å (0.2 Å in a flexible network, if its bonds match), and the main spins and their couplings within 15%, in HSE06 or on a mesh if one was run. Spins and tensors are averaged over it, since the supercell and its k-point often have less symmetry than the defect. Where they split like nuclei by more than that, the group found is too low. A shell is the nuclei of one element that lie about as far from the defect's middle and whose principal values match within about 5% of the largest, by symmetry or by chance. Its values are their mean, and its place, neighbours and axis are those of one of them. Only the defect's own atoms, those with the most spin and the most strongly coupled are given, and none that lies nearly as close to the defect's image in the next cell. The values are for one frozen structure, whose spin can be gathered on fewer atoms than ESR finds. A real centre that hops or tunnels between like distortions shows their average, and one on another of the host's sites may differ.", "approximate_point_group": "C1", "shells": [{"nucleus": "¹⁰³Rh", "count": 1, "role": "the defect's own and the one with the most spin in HSE06", "place_Å": "0.00 0.00 0.00", "neighbours": "6 O at 1.94 to 1.98 Å", "spin_on_each_atom": {"HSE06": 0.729, "DD-PBE0": 0.761, "r²SCAN": 0.662, "PBEsol": 0.596}, "spin_in_its_sphere_in_HSE06": {"s": 0.003, "p": 0.004, "d": 0.715}, "isotropic_a_MHz": {"HSE06": 41.8, "DD-PBE0": 47.8, "r²SCAN": 42.9, "PBEsol": 24.6}, "core's_part_of_a_in_HSE06_MHz": 14.8, "axial_b_MHz": {"HSE06": -23.7, "DD-PBE0": -24.3, "r²SCAN": -20.0, "PBEsol": -21.0}, "principal_values_in_HSE06_MHz": [70.9, 60.1, -5.57], "axis_of_b_in_HSE06": "0.03 0.02 1.00"}, {"nucleus": "¹⁷O", "count": 1, "place_Å": "0.77 1.52 0.93", "from_the_nearest_atom_with_the_most_spin_Å": 1.94, "neighbours": "3 Al at 1.86 to 2.01 Å and 1 Rh at 1.94 Å", "spin_on_each_atom": {"HSE06": 0.062, "DD-PBE0": 0.056, "r²SCAN": 0.072, "PBEsol": 0.08}, "spin_in_its_sphere_in_HSE06": {"s": 0.001, "p": 0.049}, "isotropic_a_MHz": {"HSE06": -7.45, "DD-PBE0": -7.83, "r²SCAN": -11.8, "PBEsol": -4.73}, "core's_part_of_a_in_HSE06_MHz": 8.4, "axial_b_MHz": {"HSE06": -12.2, "DD-PBE0": -11.5, "r²SCAN": -13.1, "PBEsol": -13.6}, "principal_values_in_HSE06_MHz": [-31.8, 5.81, 3.62], "axis_of_b_in_HSE06": "-0.14 -0.16 0.98", "quadrupole_coupling_eQVzz/h_MHz": {"HSE06": -4.9, "DD-PBE0": -5.0, "r²SCAN": -4.62, "PBEsol": -4.37}, "η_in_HSE06": 0.48}, {"nucleus": "¹⁷O", "count": 1, "place_Å": "0.93 -1.43 0.93", "from_the_nearest_atom_with_the_most_spin_Å": 1.95, "neighbours": "3 Al at 1.86 to 2.01 Å and 1 Rh at 1.95 Å", "spin_on_each_atom": {"HSE06": 0.055, "DD-PBE0": 0.049, "r²SCAN": 0.066, "PBEsol": 0.074}, "spin_in_its_sphere_in_HSE06": {"s": 0.001, "p": 0.043}, "isotropic_a_MHz": {"HSE06": -6.72, "DD-PBE0": -7.05, "r²SCAN": -10.8, "PBEsol": -4.49}, "core's_part_of_a_in_HSE06_MHz": 7.39, "axial_b_MHz": {"HSE06": -11.0, "DD-PBE0": -10.3, "r²SCAN": -12.0, "PBEsol": -12.6}, "principal_values_in_HSE06_MHz": [-28.7, 5.4, 3.11], "axis_of_b_in_HSE06": "0.02 0.25 0.97", "quadrupole_coupling_eQVzz/h_MHz": {"HSE06": -4.95, "DD-PBE0": -5.05, "r²SCAN": -4.67, "PBEsol": -4.42}, "η_in_HSE06": 0.39}, {"nucleus": "¹⁷O", "count": 1, "place_Å": "-1.72 -0.10 0.93", "from_the_nearest_atom_with_the_most_spin_Å": 1.95, "neighbours": "3 Al at 1.86 to 2.00 Å and 1 Rh at 1.95 Å", "spin_on_each_atom": {"HSE06": 0.044, "DD-PBE0": 0.039, "r²SCAN": 0.055, "PBEsol": 0.063}, "spin_in_its_sphere_in_HSE06": {"s": 0.001, "p": 0.034}, "isotropic_a_MHz": {"HSE06": -5.71, "DD-PBE0": -5.99, "r²SCAN": -9.47, "PBEsol": -4.04}, "core's_part_of_a_in_HSE06_MHz": 5.81, "axial_b_MHz": {"HSE06": -9.17, "DD-PBE0": -8.7, "r²SCAN": -10.3, "PBEsol": -10.9}, "principal_values_in_HSE06_MHz": [-24.1, 4.68, 2.26], "axis_of_b_in_HSE06": "0.18 -0.03 0.98", "quadrupole_coupling_eQVzz/h_MHz": {"HSE06": -5.01, "DD-PBE0": -5.1, "r²SCAN": -4.74, "PBEsol": -4.49}, "η_in_HSE06": 0.49}, {"nucleus": "¹⁷O", "count": 1, "place_Å": "-0.77 -1.28 -1.29", "from_the_nearest_atom_with_the_most_spin_Å": 1.97, "neighbours": "3 Al at 1.89 to 2.05 Å and 1 Rh at 1.97 Å", "spin_on_each_atom": {"HSE06": 0.027, "DD-PBE0": 0.025, "r²SCAN": 0.03, "PBEsol": 0.032}, "spin_in_its_sphere_in_HSE06": {"p": 0.019}, "isotropic_a_MHz": {"HSE06": -2.56, "DD-PBE0": -2.67, "r²SCAN": -4.02, "PBEsol": -1.6}, "core's_part_of_a_in_HSE06_MHz": 3.31, "axial_b_MHz": {"HSE06": -6.13, "DD-PBE0": -6.01, "r²SCAN": -6.09, "PBEsol": -6.0}, "principal_values_in_HSE06_MHz": [-14.8, 4.59, 2.53], "axis_of_b_in_HSE06": "0.30 0.85 -0.43", "quadrupole_coupling_eQVzz/h_MHz": {"HSE06": -4.28, "DD-PBE0": -4.32, "r²SCAN": -4.09, "PBEsol": -3.99}, "η_in_HSE06": 0.81}, {"nucleus": "¹⁷O", "count": 2, "place_Å": "1.49 -0.03 -1.30", "from_the_nearest_atom_with_the_most_spin_Å": 1.98, "neighbours": "3 Al at 1.89 to 2.05 Å and 1 Rh at 1.98 Å", "spin_on_each_atom": {"HSE06": 0.02, "DD-PBE0": 0.018, "r²SCAN": 0.023, "PBEsol": 0.026}, "spin_in_its_sphere_in_HSE06": {"p": 0.014}, "isotropic_a_MHz": {"HSE06": -1.81, "DD-PBE0": -1.86, "r²SCAN": -3.03, "PBEsol": -1.31}, "core's_part_of_a_in_HSE06_MHz": 2.36, "axial_b_MHz": {"HSE06": -4.94, "DD-PBE0": -4.88, "r²SCAN": -5.06, "PBEsol": -5.0}, "principal_values_in_HSE06_MHz": [-11.7, 4.15, 2.13], "axis_of_b_in_HSE06": "0.89 0.17 0.42", "quadrupole_coupling_eQVzz/h_MHz": {"HSE06": -4.31, "DD-PBE0": -4.35, "r²SCAN": -4.12, "PBEsol": -4.04}, "η_in_HSE06": 0.82}, {"nucleus": "²⁷Al", "count": 1, "place_Å": "0.00 0.00 -2.70", "from_the_nearest_atom_with_the_most_spin_Å": 2.7, "neighbours": "6 O at 1.82 to 2.05 Å", "spin_on_each_atom": {"HSE06": 0.001, "DD-PBE0": 0.001, "r²SCAN": 0.002, "PBEsol": 0.003}, "spin_in_its_sphere_in_HSE06": {"s": 0.001, "d": -0.001}, "isotropic_a_MHz": {"HSE06": 6.5, "DD-PBE0": 5.91, "r²SCAN": 7.06, "PBEsol": 9.45}, "axial_b_MHz": {"HSE06": 1.33, "DD-PBE0": 1.28, "r²SCAN": 1.33, "PBEsol": 1.48}, "principal_values_in_HSE06_MHz": [9.15, 5.18, 5.16], "axis_of_b_in_HSE06": "-0.01 -0.02 1.00", "quadrupole_coupling_eQVzz/h_MHz": {"HSE06": 6.48, "DD-PBE0": 6.51, "r²SCAN": 6.23, "PBEsol": 6.32}, "η_in_HSE06": 0.01}, {"nucleus": "²⁷Al", "count": 1, "place_Å": "0.00 2.81 -0.41", "from_the_nearest_atom_with_the_most_spin_Å": 2.84, "neighbours": "6 O at 1.83 to 2.01 Å", "spin_on_each_atom": {"HSE06": 0.001, "DD-PBE0": 0.001, "r²SCAN": 0.002, "PBEsol": 0.002}, "spin_in_its_sphere_in_HSE06": {"s": 0.001}, "isotropic_a_MHz": {"HSE06": 5.52, "DD-PBE0": 5.35, "r²SCAN": 5.3, "PBEsol": 6.22}, "axial_b_MHz": {"HSE06": 1.04, "DD-PBE0": 1.02, "r²SCAN": 1.04, "PBEsol": 1.08}, "principal_values_in_HSE06_MHz": [7.6, 4.53, 4.42], "axis_of_b_in_HSE06": "0.00 0.98 -0.19", "quadrupole_coupling_eQVzz/h_MHz": {"HSE06": -2.55, "DD-PBE0": -2.58, "r²SCAN": -2.41, "PBEsol": -2.41}, "η_in_HSE06": 0.29}], "agreement_between_methods": {"about": "Each is against HSE06. The overlap is 1 − Σ|s − s′|/Σ(|s| + |s′|) over all atoms, and is 1 where their spins are the same. The counts and the mean are over the shells above that have a principal value of 5 MHz or more in HSE06, and the mean is of the changes' sizes, in the principal value whose axis lies nearest to that of HSE06's largest.", "DD-PBE0": {"overlap_of_the_atoms'_spins": 0.97, "shells_with_the_same_sign_of_a": "8 of 8", "same_strongest_shell": true, "mean_change_in_the_largest_principal_value_percent": 4}, "r²SCAN": {"overlap_of_the_atoms'_spins": 0.93, "shells_with_the_same_sign_of_a": "8 of 8", "same_strongest_shell": true, "mean_change_in_the_largest_principal_value_percent": 13}, "PBEsol": {"overlap_of_the_atoms'_spins": 0.87, "shells_with_the_same_sign_of_a": "8 of 8", "same_strongest_shell": true, "mean_change_in_the_largest_principal_value_percent": 12}}, "host_crystal": {"space_group": "R-3c", "primitive_cell_Å": ["-4.7596 0.0000 0.0000", "2.3798 -4.1219 0.0000", "-2.3798 1.3740 4.3321"], "supercell_matrix": [[-2, -3, -1], [0, 2, -1], [3, 0, -1]], "nearest_image_Å": 12.7}, "run_times": ["a rough start in PBEsol or PBEsol+U, an HSE06 relaxation, and the couplings in HSE06 and then in the three other methods, in VASP (190 atoms): 6,407 s on 16 vCPUs (Intel Xeon)."]}